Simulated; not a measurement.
{"formula": "Rb2PdI2Br4", "space_group": "I4/mmm", "property": "dielectric response", "method": {"name": "r²SCAN perturbation theory for the field, and r²SCAN+rVV10 finite displacements for the vibrations, at 0 K", "program": "dft"}, "notes": ["In our tests on crystals that have gaps under 1.5 eV and no Pb or Bi, the electronic permittivity was up to 40% off.", "The indices and the reflectance, at normal incidence, hold well below the gap and above the vibrations, and the polarisability is by Clausius and Mossotti's relation. A single permittivity is a mean over directions, and the single index and the reflectance follow from the mean electronic permittivity. The principal indices are listed lowest first, and the birefringence is their spread.", "Tensors have x along a and y in the plane of a and b, and a Born tensor is that of the atom at its site's listed position, with a row for each direction of the field.", "The listed frequencies are harmonic, at Γ and transverse, with each degenerate set given once. Stability away from Γ wasn't calculated.", "The values leave out spin–orbit coupling.", "The remaining notes are on the crystal's structure and ground state.", "With spin–orbit coupling a gap in r²SCAN+rVV10 is usually too narrow, so it needn't be nearer the real one than the gap without."], "caution": "Some of these results are doubtful; see the notes after them.", "values": {"static_permittivity": 24.8, "electronic_permittivity": 9.98, "ionic_permittivity": 14.8, "refractive_index": 3.16, "principal_refractive_indices": [2.22, 2.22, 4.48], "birefringence": 2.26, "reflectance_below_the_gap": 0.269, "electronic_polarisability_Å3_per_formula_unit": 53.8, "static_permittivity_tensor": [[9.89, 0, 0], [0, 9.89, 0], [0, 0, 54.5]], "electronic_permittivity_tensor": [[4.93, 0, 0], [0, 4.93, 0], [0, 0, 20.1]], "born_charges_e": [{"site": "Rb", "mean": 1.34, "tensor": [[1.39, 0, 0], [0, 1.39, 0], [0, 0, 1.23]]}, {"site": "Pd", "mean": -1.14, "tensor": [[1.76, 0, 0], [0, 1.76, 0], [0, 0, -6.95]]}, {"site": "I", "mean": 1.1, "tensor": [[-0.55, 0, 0], [0, -0.55, 0], [0, 0, 4.38]]}, {"site": "Br", "mean": -0.93, "tensor": [[-0.86, -0.5, 0], [-0.5, -0.86, 0], [0, 0, -1.07]]}], "infrared_active_frequencies_cm-1": [43, 47, 62, 66, 117, 121, 258], "permittivity_that_each_adds": [3.04, 1.8, 9.17, 0.15, 0.5, 0.0, 0.12], "other_optical_frequencies_cm-1": [31, 39, 55, 64, 68, 70, 109, 131, 179, 197], "highest_polar_longitudinal_frequency_cm-1": 263}, "structure": {"cell": {"a": 8.266, "c": 8.796}, "sites": [["Rb", "4d", 0, 0.5, 0.25], ["Pd", "2a", 0, 0, 0], ["I", "4e", 0, 0, 0.3364], ["Br", "8h", 0.2101, 0.2101, 0]], "relaxed_in": "r²SCAN+rVV10", "starting_structure": "a measured one from the Crystallography Open Database"}, "ground_state": {"method": "r²SCAN+rVV10", "program": "dft", "energy_above_hull_meV_per_atom": 7, "magnetic_order": "none"}, "notes_on_the_results": {"notes": ["The least direct gap is only 0.75 eV in r²SCAN+rVV10, whose gaps are usually too narrow, so the electronic permittivity and the figures that grow with it may be too large. In our tests r²SCAN's ε∞ was 7% above measurement in GaAs, but 29% in Cu₂O, whose band edge has d states.", "Of the 14.8 that the ions add to the mean permittivity, 9.17 comes from the vibration at 62 cm⁻¹ (kinetic energy 28% Br, 27% Rb, 23% Pd and 22% I), 3.04 from that at 43 cm⁻¹ (66% Rb and 29% I) and 1.80 from that at 47 cm⁻¹ (51% Rb and 48% I). The polar vibrations' mean frequency, weighted by what each adds and taken over inverse squares, is 55 cm⁻¹.", "The lowest optical vibration's kinetic energy is 70% Rb and 28% Br, and the highest one's 62% Pd and 38% Br.", "The structure's symmetry forbids piezoelectricity.", "The remaining notes are on the crystal's structure and ground state.", "Its volume ends 6% smaller than in the measured structure from which it began, which is beyond the usual error.", "In r²SCAN+rVV10, a gap as narrow as this crystal's is often half the real one, or less."], "on_the_method": {"known_error": "In our tests against measurements, in r²SCAN, electronic permittivities over 5, in transition metals' compounds, were typically 16% too high (12 crystals), and static ones from 20 to 40 were 16% off (20, mostly measured at room temperature)."}}, "run_times": {"this_property": ["r²SCAN+rVV10 finite-difference Γ-point phonons with their ground state (9 atoms, 5×5×5 k-mesh): 45 s on 16 vCPUs (AMD EPYC).", "r²SCAN DFPT permittivity and Born charges with their ground state (9 atoms, 5×5×5 k-mesh, 7×7×7 k-mesh for the density and further k-points of its own for the field's response): 65 s on 16 vCPUs (AMD EPYC).", "Together these used 29 vCPU-minutes."]}}